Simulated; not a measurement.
{"formula": "EuNbO3", "space_group": "Imma", "property": "surface energy and work function", "of": {"face": "(1 1 0)", "terminations": ["Nb, with O at 1.00 Å beneath it as cut", "O, with EuO at 0.16 Å beneath it as cut"]}, "method": {"name": "r²SCAN on a slab", "program": "dft", "known_error": "In our r²SCAN tests on four faces of Fe and Ni, work functions were 0.25 to 1.0 eV too low, and Fe's mean surface energy matched measurement; other magnets' are untested."}, "notes": ["The slab was started in the crystal's magnetic order, and no other was tried at the face.", "The surface stress is rough: in our test on one face of a metal, it went from 0.8 to 1.9 N/m with the mesh and the thickness.", "The moments are sizes, for each element's outermost atoms, however deep those lie. Each is within a sphere whose radius is about 0.4 of its atom's shortest bond, so a change in that bond at the face changes the value by that alone.", "The cut breaks 21.4 Eu–O (2.63 to 3.05 Å) and 10.7 Nb–O (2.03 Å) bonds per nm², for the two new faces together.", "The slab's two sides differ, so its energy and stress are their means, and any pair of numbers is in the order of the terminations.", "The slab is bare and stoichiometric. A learned potential (PET-OMat) chose its cut and starting positions, from which r²SCAN relaxed it, with its middle held. A reconstruction may have been missed, and no other thickness was tried.", "The remaining notes are on the crystal's structure and ground state.", "r²SCAN puts Eu's filled 4f levels too high, which narrows the gap of a compound of divalent Eu or closes it, and its volume can be 5% too small.", "Without a U, r²SCAN can turn an insulating oxide or halide with moments into a metal.", "r²SCAN can choose the wrong magnetic order in a metal."], "caution": "Some of these results are doubtful; see the notes after them.", "structure": {"cell": {"a": 5.668, "b": 7.99, "c": 5.722}, "sites": [["Eu", "4e", 0, 0.25, 0.4931], ["Nb", "4a", 0, 0, 0], ["O", "4e", 0, 0.25, 0.9363], ["O", "8g", 0.25, 0.0339, 0.25]], "relaxed_in": "r²SCAN", "starting_structure": "a measured one from the Crystallography Open Database", "slab": {"atoms": 60, "thickness_A": 13.9, "surface_cell": {"a": 5.67, "b": 9.88, "gamma": 90.6}}}, "values": {"mean_surface_energy_J_per_m2": 1.36, "work_function_eV": [3.11, 2.49], "mean_tensile_surface_stress_averaged_over_directions_N_per_m": 1.1, "outer_atoms_move_out_from_slab_middle_A": [{"Nb": -0.55}, {"O": -0.27}], "moment_within_spheres_of_topmost_atoms_μB": [{"Eu": 6.53}, {"Eu": 6.59}], "their_moment_within_spheres_in_the_crystal_μB": [{"Eu": 6.71}, {"Eu": 6.71}]}, "ground_state": {"method": "r²SCAN", "program": "dft", "energy_above_hull_meV_per_atom": 22, "magnetic_order": "ferromagnetic", "kind_of_order_is_decided_in_this_method": false}, "notes_on_the_results": {"notes": ["Those differ slightly, which adds to the error of any difference between the runs, and can by itself fail a check.", "Relaxing doubles the face's cell.", "It moves O atoms by up to 1.4 Å, so the values are of a face that has rearranged, and may no longer end as it was cut.", "Another cut of this face gives 1.33 J/m².", "The remaining notes are on the crystal's structure and ground state.", "The magnetic order is undecided, since the lowest states are too close to rank with confidence."]}, "run_times": {"this_property": ["The learned potential PET-OMat, first guess at the structure, which DFT may not use (10 atoms): 6 s on 4 vCPUs (AMD EPYC).", "The learned potential PET-OMat, screening and relaxations of candidate slabs, 3 runs (at most 96 atoms): from 2.1 min (1 face) to 5.9 min (12 faces) on 16 vCPUs (AMD EPYC), summing to 11 min.", "r²SCAN relaxation in a fixed cell (30 atoms, 49 k-points, spin-polarised, cell with vacuum, 5 steps): 9.3 min on 16 vCPUs (AMD EPYC).", "r²SCAN single point (30 atoms, 100 k-points, spin-polarised, cell with vacuum): 6.7 min on 16 vCPUs (Intel Xeon).", "r²SCAN single point, 6 runs (spin-polarised): from 44 s (10 atoms, 1,700 k-points) to 7.0 min (60 atoms, 60 k-points, cell with vacuum) on 16 vCPUs, summing to 23 min.", "r²SCAN relaxation in a fixed cell, 3 runs (60 atoms, 28 k-points, spin-polarised, cell with vacuum): from 3.2 min (7 steps) to 9.3 min (9 steps) on 16 vCPUs, summing to 21 min.", "Together these used 19 vCPU-hours.", "These runs were for 4 cuts of its faces together."]}}